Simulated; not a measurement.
{"formula": "RuAl", "space_group": "Pm-3m", "property": "dilute substitutional solute", "of": {"solute": "Ag"}, "method": {"name": "r²SCAN supercell, relaxed in a fixed cell and corrected for its strain", "program": "dft", "known_error": "In pure non-magnetic metals, plain r²SCAN missed 22 measured heats of solution by 0.13 eV on average and up to 0.5, 32 changes of volume by 0.6 Å³ and up to 3.8, with transition metals' the worst, and 18 bindings with a vacancy by 0.07 eV and up to 0.2, and all three heats at saturation were 0.3 to 0.7 eV too high; no compound was checked."}, "notes": ["One atom of Ag took the place of one of Ru or Al in a supercell of 64 atoms that repeats every 10.3 Å, and the atoms were relaxed in the fixed cell. Each of two unlike sites was calculated."], "values": {"replaces": "Ru", "heat_of_solution_from_its_element_eV": 0.19, "chemical_potential_of_the_replaced_atom_for_that_heat_from_its_element_eV": -0.44, "heat_of_solution_at_saturation_eV": 0.19, "change_of_volume_Å3_per_solute_atom": 3.5, "strongest_binding_with_a_neighbouring_vacancy_that_is_not_rare_at_that_chemical_potential_eV": 0.09, "that_vacancy_is_of": "Ru"}, "structure": {"cell": {"a": 2.982}, "sites": [["Ru", "1a", 0, 0, 0], ["Al", "1b", 0.5, 0.5, 0.5]], "relaxed_in": "r²SCAN", "starting_structure": "a measured one from the Crystallography Open Database"}, "ground_state": {"method": "r²SCAN", "program": "dft", "energy_above_hull_meV_per_atom": 0, "magnetic_order": "none"}, "notes_on_the_results": {"notes": ["Its heat of solution on Ru is 0.19 eV, counted from fcc Ag (space group Fm-3m). That is for the growth of the host that favours the solute most, with a chemical potential, counted from the element at 0 K, of −0.44 eV for Ru, in equilibrium with solid Ru₂Al₃ from the Materials Project. The heat would be 2.23 eV on Al, in the growth that favours each. So those differences needn't be site preferences. The Ag prefers the site of Ru to that of Al by 2.48 eV where the host is grown poorest in Ru, and the site of Ru to that of Al by 1.60 eV where it is poorest in Al. None of the compounds of Ag that were calculated would form first in that growth, so the heat at saturation is the same. The higher the heat at saturation, the less dissolves.", "With the Ag on Ru, relaxing moves the nearest atoms: 8 Al by 0.09 Å outwards; 6 Ru by 0.04 Å inwards. The Ag stays on the site, and as nearest neighbours has 8 Al at 2.68 Å and 6 Ru at 2.95 Å. By the cell's stress and the host's bulk modulus, each atom of Ag would swell the crystal by 3.5 Å³, or 27% of a mean atom's volume. The Ag has next to no moment.", "On Al the Ag would change the volume by +4.5 Å³, and has 8 Ru at 2.62 Å and 6 Al at 2.99 Å.", "Its binding energy with a vacancy of Ru at 2.98 Å is 0.09 eV, so they attract. There the Ag, which is on Ru, hardly moves towards the empty site or away. With other neighbours it is 0.46 eV for Al at 2.58 Å. Each is counted from the solute and the vacancy in cells of their own, with every cell corrected for its strain. A lone vacancy takes 1.32 eV on Ru and 3.53 eV on Al, in the growth for which the heat of solution is given. The vacancies' order may differ at other chemical potentials. No other form of a vacancy was sought, such as one in which another element's atom has moved in or two neighbours have bonded, and that can be much cheaper. A kind that takes over 0.3 eV more than the cheapest is rare, and its binding doesn't count. Some of the cells behind the other figures, with a vacancy of Al, have moments that the real crystal may lack, with a net one of up to 5.2 μB.", "No site between the atoms was calculated. Each cell without a vacancy was relaxed again after the Ag had been pushed 0.3 Å off its place, so that no symmetry could hold it. That gained no more than 0.02 eV. The cells with a vacancy kept their starting symmetry. A lower form may still have been missed. Zero-point motion and the entropy of vibrations are left out."]}, "run_times": {"this_property": ["Choice of a supercell: 3 s on 16 vCPUs (AMD EPYC).", "r²SCAN single point, 5 runs: from 5 s (2 atoms, 6,912 k-points) to 11 min (63 atoms, 3×3×3 k-mesh, spin-polarised) on 4 vCPUs, summing to 21 min.", "r²SCAN single point, 12 runs: from 21 s (64 atoms, 3×3×3 k-mesh, spin-polarised) to 6.3 min (63 atoms, 6×6×6 k-mesh, spin-polarised) on 16 vCPUs, summing to 15 min.", "r²SCAN relaxation in a fixed cell, 15 runs (3×3×3 k-mesh): from 14 s (64 atoms, 3 steps) to 4.1 min (64 atoms, 5 steps) on 16 vCPUs, summing to 13 min.", "r²SCAN relaxation in a fixed cell (64 atoms, 3×3×3 k-mesh, 4 steps): 4.6 min on 4 vCPUs (Intel Xeon).", "Together these used 9.1 vCPU-hours.", "Its runs, timed or not, include those on the perfect crystal, but not any shared ones behind its elements' energies and its competing phases."]}}